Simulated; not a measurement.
{"formula": "NbCoSb", "space_group": "F-43m", "property": "electron–phonon coupling and superconductivity", "method": {"name": "An attempt at harmonic phonons and their coupling to the electrons by linear response in r²SCAN, without spin–orbit coupling, and then at the isotropic Eliashberg equations, with an assumed μ* of 0.13, the conventional value (arXiv:cond-mat/9604124), which we take at the phonons' root mean square energy", "program": "dft", "known_error": "In our tests on 39 superconductors it gave 0.3 to 5.5 times the measured transition temperature, and typically 1.3 times, on 20 its λ was typically 1.5 times the value inferred from experiment, and a few metals that hardly superconduct, or don't, got transitions of up to 12 K."}, "notes": ["The remaining notes are on the crystal's structure and ground state.", "r²SCAN puts the magnetic metals Cr, Fe and Co too low in energy beside many of their compounds, so one that has been made can seem unstable, most of all where that element is among its competing phases.", "r²SCAN can give a metal moments that are too large, or that the real one lacks, and can choose the wrong order."], "caution": "Some of these results are doubtful; see the notes after them.", "structure": {"cell": {"a": 5.947}, "sites": [["Nb", "4a", 0, 0, 0], ["Co", "4c", 0.25, 0.25, 0.25], ["Sb", "4b", 0.5, 0.5, 0.5]], "relaxed_in": "r²SCAN", "starting_structure": "a calculated one from the Materials Project"}, "values": {"electron_phonon_coupling_lambda": null, "superconducting_temperature_K": null}, "ground_state": {"method": "r²SCAN", "program": "dft", "energy_above_hull_meV_per_atom": 159, "magnetic_order": "ferromagnetic"}, "notes_on_the_results": {"notes": ["No value is given. The ground state has moments, which a run in PBEsol didn't keep, and this calculation is of the crystal without them.", "The run's numbers follow all the same. They may be far off.", "The DFT code relaxed the crystal again in r²SCAN, where its volume is 0.4% smaller. Linear response gave its harmonic phonons and their coupling to the electrons, on a mesh that stands for a supercell 13 Å wide. The electrons' smearing of 0.4 eV, with which the phonons were calculated, can hide a weak charge-density wave. For the sums over the Fermi surface, the phonons and their coupling were interpolated onto a much denser mesh.", "Coupling: λ = 1.83, with 1.19 states per eV per atom at r²SCAN's Fermi level. The phonons that couple have a logarithmic mean of 10.2 meV and a root mean square of 12.9 meV, so λ⟨ω²⟩ = 306 meV². That product goes inversely as the mass of the atoms that move, so it weighs light atoms most, and compares the strength of scattering only between crystals of like masses. The highest phonon is 28.2 meV.", "Phonons under 9.4 meV give half of λ. By wavevector, the 36% of the zone that couples most strongly gives half. The three lowest of the 9 branches give 77%. By the atoms that move, Nb gives 0.46, Co gives 0.67 and Sb gives 0.70.", "Transition: the isotropic Eliashberg equations give 16.4 K with an assumed repulsion of μ* = 0.13 at the phonons' root mean square energy, 18.2 K with 0.10 and 14.6 K with 0.16. McMillan's formula gives 14.9 K, and Allen and Dynes's 17.1 K.", "The anisotropic equations, which let the gap vary over the Fermi surface as it can in a clean crystal, and follow the density of states away from the Fermi level, give 16.0 K. At a quarter of that temperature, the middle 90% of the states at the Fermi level have gaps of 3.01 to 3.45 meV, a spread of 14% of their mean.", "The coupling makes the electrons 1 + λ = 2.83 times as heavy, and with that their heat capacity over the temperature is γ = 23.87 mJ/(mol K²) per formula unit. The bands alone give a plasma energy of E = 3.9 eV and a Fermi speed of v = 0.29 × 10⁶ m/s, in the mean over directions. Without defects, the London penetration depth is then ħc√(1 + λ)/E = 85 nm. Mitrović's fit gives a superconducting gap of Δ = 3.25 meV for the isotropic transition, and so a coherence length of ħv/(πΔ(1 + λ)) = 6.66 nm.", "With an eighth of the points on the mesh for the Fermi surface, λ comes out within 1%, and the transition 0.2 K lower. The full mesh's density of states is within 3% of the converged one. The phonons' own mesh wasn't refined. The phonons were calculated directly at none of the wavevectors that would double the primitive cell, so an instability there could be missed.", "Its λ is over 1.3, and one so large is often overstated. In our test, three compounds with one got about two to four times the λ that measurements give. Spin fluctuations are left out, and if they are strong here they would lower the transition, or remove it."]}, "run_times": {"this_property": ["r²SCAN single point (3 atoms, 6×6×6 k-mesh): 6 s on 4 vCPUs (AMD EPYC).", "r²SCAN relaxation, 2 runs (3 atoms): 10 s (9×9×9 k-mesh, 4 steps) and 15 s (16×16×16 k-mesh, 2 steps) on 4 vCPUs (AMD EPYC).", "r²SCAN DFPT electron–phonon coupling with its ground state, Boltzmann resistivity and Eliashberg equations (3 atoms, 9×9×9 k-mesh, 3×3×3 q-mesh, 24×24×24 fine k- and q-mesh): 4.2 min on 16 vCPUs (AMD EPYC).", "Together these used 69 vCPU-minutes."]}}